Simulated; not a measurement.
{"formula": "Sc4O4Se3", "space_group": "Amm2", "property": "relaxed structure and formation energy", "method": {"name": "r²SCAN", "program": "dft", "known_error": "On oxides and halides in our tests, it missed measured formation enthalpies by 0.07 eV per atom and volumes by 1% on average. Its competing phases and elements may have used one too. Put on one zero, their energies agreed within 0.13 meV per atom in nine of ten, but about one magnetic run in fifty ended in another state."}, "notes": ["A learned potential took the relaxation's first steps, and DFT finished it. No distortion of lower symmetry was looked for, except any that an order of spins or orbitals brings, so the crystal may be unstable against one.", "The hull is built from a list of measured and predicted phases of these elements, in the same method. Most of those were relaxed by a learned potential and then loosely by DFT, which in a few left the potential's cell as it was.", "In our tests the cohesive energies of 22 transition metals missed by 0.4 eV per atom on average, and a compound carries its elements' errors in proportion.", "A label such as Sc1 counts that element's sites, in the structure's order.", "The formation energy is relative to hcp Sc (ferromagnetic in r²SCAN, unlike the real metal; the moments lower that metal by about 40 meV per Sc atom), O₂ molecules and trigonal Se.", "Our list of phases has no other structure of this formula, so none was compared."], "structure": {"cell": {"a": 8.048, "b": 3.58, "c": 11.667}, "sites": [["Sc", "2a", 0, 0, 0.0093], ["Sc", "2b", 0.5, 0, 0], ["Sc", "4c", 0.2411, 0, 0.3462], ["O", "2a", 0, 0, 0.4236], ["O", "2b", 0.5, 0, 0.4063], ["O", "4c", 0.246, 0, 0.9388], ["Se", "2a", 0, 0, 0.6968], ["Se", "4c", 0.3492, 0, 0.6712]], "relaxed_in": "r²SCAN", "before_relaxation": {"source": "a calculated one, made by putting other elements into a structure from the Materials Project or the Crystallography Open Database and relaxing it with the learned potential PET-OMat", "space_group": "Amm2", "cell": {"a": 8.076, "b": 3.618, "c": 11.867}, "sites": [["Sc", "2a", 0, 0, 0], ["Sc", "2b", 0.5, 0, 0.0046], ["Sc", "4c", 0.2491, 0, 0.346], ["O", "2a", 0, 0, 0.4115], ["O", "2b", 0.5, 0, 0.4106], ["O", "4c", 0.2483, 0, 0.9364], ["Se", "2a", 0, 0, 0.6805], ["Se", "4c", 0.3376, 0, 0.6706]]}}, "values": {"formation_energy_eV_per_atom": -2.886, "energy_above_hull_meV_per_atom": 49, "cohesive_energy_eV_per_atom": 6.07, "band_gap_eV": 0.9, "gap_is_direct": false, "least_direct_gap_eV": 0.92, "density_g_per_cm3": 4.75, "volume_Å3_per_atom": 15.28, "magnetic_order": "none", "dimensions_of_bonding": 3, "is_polar": true, "nearest_neighbours_Å": {"Sc–O": 2.05, "Se–Se": 2.43, "Sc–Se": 2.83}, "neighbours": {"Sc1": "4 O (2 at 2.05 and 2 at 2.14 Å) and 2 Se at 2.83 Å [1 more Se at 3.65 Å]", "Sc2 and Sc3": "4 O at 2.09 to 2.20 Å and 4 Se at 2.85 to 3.16 Å", "O1": "4 Sc (2 at 2.05 and 2 at 2.14 Å)", "O2": "4 Sc (2 at 2.10 and 2 at 2.20 Å)", "O3": "4 Sc (2 at 2.09, 1 at 2.14 and 1 at 2.17 Å)", "Se1": "6 Sc (2 at 2.83 and 4 at 3.16 Å) and 2 Se at 2.83 Å", "Se2": "2 Se at 2.43 and 2.83 Å and 4 Sc (2 at 2.85 and 2 at 2.94 Å)"}, "shortest_distances_of_other_pairs_Å": {"Sc–Sc": 3.25}, "lowest_mixture_of_other_formulas": [{"formula": "Sc2O3", "space_group": "Ia-3", "share_of_atoms": 0.606, "formation_energy_eV_per_atom": -3.857, "structure_is_from": "the Materials Project"}, {"formula": "Sc2Se3", "space_group": "Fddd", "share_of_atoms": 0.303, "formation_energy_eV_per_atom": -1.97, "structure_is_from": "the Materials Project"}, {"formula": "Se", "share_of_atoms": 0.091}], "energy_above_that_mixture_meV_per_atom": 49}, "notes_on_the_results": {"notes": ["Through its 4 O and 2 Se, Sc1 shares edges with 8 Sc, and corners with 6 Sc (Sc–O/Se–Sc 138 to 142°). Through its 4 O and 4 Se, Sc2 shares faces with 2 Sc, edges with 6 Sc, and corners with 6 Sc. Through its 4 O and 4 Se, Sc3 shares faces with 3 Sc, edges with 6 Sc, and corners with 7 Sc.", "The relaxed crystal is itself among the listed phases, one from Alexandria.", "No moments survive from a start with parallel spins.", "The band gap is indirect, from the zone-boundary point k = (0.5, 0, 0) to the zone-boundary point k = (0.5, 0, 1). The least direct gap lies at the zone-boundary point k = (0.5, 0, 0). Here k is in the reciprocal axes of the conventional cell.", "At its size, the gap in r²SCAN is typically 20 to 40% too narrow, by our tests, and can be under half the real one."]}, "run_times": {"relaxation_and_ground_state": ["The learned potential PET-MAD, first guess at the structure, which DFT may not use (11 atoms): 10 s on 4 vCPUs (Intel Xeon).", "r²SCAN single point, 2 runs (11 atoms): 27 s (288 k-points) and 71 s (81 k-points, spin-polarised) on 4 vCPUs.", "r²SCAN relaxation (11 atoms, 81 k-points, 6 steps): 3 s on one H100 GPU.", "r²SCAN relaxation (11 atoms, 288 k-points, 7 steps): 90 s on 4 vCPUs (AMD EPYC 7R43).", "r²SCAN single point with band energies, 2 runs (11 atoms, 144 k-points): 25 s (bands at 36 k-points) and 34 s (bands at 168 k-points) on 4 vCPUs.", "Together these used 17 vCPU-minutes and 3 s of an H100."]}}